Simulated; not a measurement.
{"formula": "Y6MgSi2Se14", "space_group": "P3", "property": "spin–orbit splittings at the band edges", "method": {"name": "r²SCAN with spin–orbit coupling", "program": "dft", "known_error": "In our tests on 11 semiconductors with no atom heavier than tellurium, r²SCAN's split-off energies were typically 5% under the measured ones (in Carrier and Wei, arXiv:cond-mat/0403409), while its gaps are usually too narrow, and its spin splittings have had only one test against measurement (Sakano et al., arXiv:1205.3005)."}, "notes": ["The bands, and so the gap, were made self-consistent with spin–orbit coupling, with no atom moved.", "Coordinates of k are in the reciprocal axes of the conventional cell.", "The remaining notes are on the crystal's structure and ground state.", "The gap in r²SCAN is typically 20 to 30% too narrow, by our tests."], "values": {"r²SCAN_gap_without_the_coupling_eV": 2.29, "r²SCAN_gap_with_the_coupling_eV": 2.16, "valence_top_at": "near k = (0, 0, 0.05)", "conduction_bottom_at": "K", "valence_spin_splitting_meV": 32, "valence_spin_splitting_coefficient_α_eV_Å": 0.29, "conduction_spin_splitting_meV": 0}, "structure": {"cell": {"a": 10.277, "c": 6.047}, "sites": [["Y", "3d", 0.137, 0.3578, 0], ["Y", "3d", 0.3602, 0.2229, 0.5044], ["Mg", "1a", 0, 0, 0.2978], ["Si", "1b", "1/3", "2/3", 0.4116], ["Si", "1c", "2/3", "1/3", 0.919], ["Se", "1b", "1/3", "2/3", 0.7848], ["Se", "1c", "2/3", "1/3", 0.2916], ["Se", "3d", 0.0981, 0.2533, 0.543], ["Se", "3d", 0.1005, 0.5779, 0.2598], ["Se", "3d", 0.2521, 0.1523, 0.0576], ["Se", "3d", 0.5221, 0.1007, 0.7666]], "relaxed_in": "r²SCAN", "starting_structure": "a guess, made by putting other elements into another crystal's structure, and relaxing or resizing it with learned potentials"}, "ground_state": {"method": "r²SCAN", "program": "dft", "energy_above_hull_meV_per_atom": 20, "magnetic_order": "none"}, "notes_on_the_results": {"notes": ["Without the coupling, neither edge is a threefold level that lies clear of the other bands, so no split-off energy is given.", "Spins at the valence edge: the band's two branches lie 32 meV apart. The edge lies 0.054 Å⁻¹ from Γ, where time reversal makes them meet, and 8.0 meV higher than the band there. Near Γ they part by 2αk, with a linear coefficient α of 0.29 eV Å along [0 0 1] and next to nothing across it. The spins keep mostly to one axis, along [0 0 1]. Their component along it makes up 100% of their squared length, with each direction of k weighted by its splitting squared. Rashba's pattern makes up 0% of the spins' squared length, with the same weights.", "Spins at the conduction edge: the band's two branches lie within 1 meV of each other. The edge is a valley away from the k-points at which time reversal makes them meet, so it has no linear coefficient. Of such points the band comes nearest to the edge at M, 98 meV higher, near which its branches part by 2αk, with α of 0.09 eV Å roughly along [2 1 0], 0.05 roughly along [0 1 0], and next to nothing at right angles to both."]}, "run_times": {"this_property": ["r²SCAN+SOC single point with band energies (23 atoms, 24 k-points, with a search for the band edges over many further k-points): 2.4 min on 16 vCPUs (AMD EPYC)."]}}